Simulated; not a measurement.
{"formula": "ErMn12", "space_group": "I-4m2", "property": "vacancy", "of": {"defect": "Er vacancy", "charge": 0}, "method": {"name": "r²SCAN supercell, relaxed in a fixed cell", "program": "our DFT code", "known_error": "In 25 pure metals the vacancy's energy was 0.3 eV from the measured one on average and up to 1.1 eV off; no alloy or metallic compound was checked, and of magnetic compounds only two oxides, whose O vacancies were 0.3 and 0.9 eV too high."}, "notes": ["It is in an antiferromagnetic supercell of 52 atoms that repeats every 10.1 Å.", "The 4f electrons of Er are held in the core, so their moments are left out, and their number can't change beside a vacancy.", "In the compound the chemical potential of Er is at most its element's, and wherever it is lower, the vacancy costs less by as much.", "The remaining notes are on the crystal's structure and ground state.", "Er is calculated as trivalent, with its 4f electrons held in the core, so their moment and levels are left out. Its PAW file is pslibrary's, regenerated with an added f projector that was set by agreement with VASP.", "A non-collinear magnetic order, of which none was calculated, may be lower.", "r²SCAN can give a metal moments that are too large, or that the real one lacks, and can choose the wrong order.", "r²SCAN's large moments on Mn made several metals' volumes over 5% too large in our tests."], "caution": "The crystal's structure or ground state is in some doubt; see the notes after the results.", "values": {"formation_energy_with_its_atom_put_in_its_element_eV": 4.06, "the_same_with_no_atom_moved_eV": 4.17, "element_as": "hcp Er (space group P6_3/mmc; taken without spin, though weak 5d moments would lower that metal by about 20 meV per atom in r²SCAN with 4f frozen)", "change_of_net_moment_without_4f_moments_muB": 0.0}, "structure": {"cell": {"a": 9.032, "c": 5.027}, "sites": [["Er", "2a", 0, 0, 0], ["Mn", "8h", 0.2464, 0.7464, 0.25], ["Mn", "8i", 0.2227, 0, 0.5275], ["Mn", "8i", 0.3515, 0, 0.0357]], "relaxed_in": "r²SCAN", "starting_structure": "a measured one from the Crystallography Open Database"}, "ground_state": {"method": "r²SCAN", "program": "our DFT code", "energy_above_hull_meV_per_atom": 16, "magnetic_order_without_4f_moments": "antiferromagnetic", "kind_of_order_is_decided_in_this_method": false}, "notes_on_the_results": {"notes": ["Relaxing moves the nearest atoms: 20 Mn by between 0.10 Å inwards and 0.05 Å outwards.", "A learned potential (PET-OMat) gave DFT its first guess. It also pushed the atoms around this vacancy to look for other minima, and the lowest that it reached in that way led DFT to the same energy as another starting structure.", "The remaining notes are on the crystal's structure and ground state.", "Its volume ends 19% larger than in the measured structure from which it began, which is beyond the usual error.", "The crystal's relaxation began in space group I4/mmm with 13 atoms in the primitive cell, and didn't keep that symmetry.", "The magnetic order is undecided, since the runs disagree on how the lowest states rank.", "Against the structure on which the magnetic orders were first compared, the lowest one's relaxation strains the crystal by up to 1.9% and shifts atoms by up to 0.18 Å."]}, "run_times": {"this_property": ["The learned potential PET-OMat, relaxations of a supercell with a vacancy (51 atoms, 1 defect position): 96 s on 16 vCPUs (AMD EPYC).", "Our DFT code, r²SCAN relaxation in a fixed cell, 3 runs (3×3×3 k-mesh, spin-polarised): from 2.3 min (52 atoms, 5 steps) to 6.8 min (51 atoms, 7 steps) on 16 vCPUs (Intel Xeon), summing to 13 min.", "Our DFT code, r²SCAN single point, 4 runs (spin-polarised): from 1.9 min (51 atoms, 3×3×3 k-mesh) to 9.5 min (51 atoms, 192 k-points) on 16 vCPUs (Intel Xeon), summing to 16 min.", "Our DFT code, r²SCAN single point (26 atoms, 54 k-points, spin-polarised): 74 s on 4 vCPUs (Intel Xeon).", "Together these used 8.0 vCPU-hours.", "Its runs, timed or not, include those on the perfect crystal, but not any shared ones behind its element's energy."]}}